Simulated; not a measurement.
{"material": "ScRhSi", "space_group": "Pnma (62)", "method": "Plane-wave PAW DFT in our DFT code, on a perfect, fully ordered crystal, which may really be disordered, or stable only at another pressure or temperature. The main method, r²SCAN, relaxed it at 0 K within its space group, and searched its primitive cell for a lower electronic or magnetic state. Its Fermi surface is in r²SCAN, PBEsol, LAK (the meta-GGA of Lebeda, Aschebrock and Kümmel), HSE06 and r²SCAN with spin–orbit coupling, all from that structure and any moments, with no further search. Spin–orbit coupling is left out unless it's named. The interpolated bands were cut into sheets at a row of energies, for a thermal mean at 295 K, and Chambers's formula was summed over the electrons' semiclassical orbits on them, without magnetic breakdown. Except in any section on phonons, the scattering isn't calculated. Every state is assumed to have either the same mean free path λ or the same relaxation time, whose size then cancels from the weak-field Hall coefficient.", "definitions": "The Hall tensor R is that of E = (R B) × J, and is negative for electrons. Its mean is a third of its trace. The Hall density is 1/|eR|, from that mean, and counts the carriers only for a single round pocket. ρλ is the resistivity times an equal path, and its mean is that of the mean conductivity. The Hall mobility is the size of the mean R over the mean resistivity, so in an anisotropic metal it mixes directions. It's left out where the anisotropy is extreme, or puts it above the mobility for every choice of axes. The ballistic conductance is per area of the named plane. x lies along a, y in the plane of a and b, and z at right angles to both.", "tests": "Our tests, as shares of a Hall tensor's largest component (or of 0.5e-10 m³/C, if that is more), for assumed scattering: in the main method, finer meshes and sheets moved about 4,000 metals' tensors at 0 K by a median 0.3%, about one in 100 by over 10%, and the worst by 56%. Our own sum over the triangles stands in for the orbits where the usual sheets failed, where ρλ differs over tenfold between directions, or where the tensors at 0 and 295 K lie very far apart. In PBEsol, VASP with BoltzTraP2 repeated 131 cells of up to 8 atoms within a median 2.5% for equal paths and 5% for equal times, though a tenth were over about 20% off, and the worst 73%. The finer settings moved the mean transverse magnetoresistance at 100 T nm by a median 0.3% of itself and up to 20%, where it's over 0.001%. HSE06's k-mesh is twice as coarse as the others', and neither it nor the phonons' meshes were tested.", "lab_check": "Our Hall coefficients missed their lab check, which was fixed beforehand for equal paths. In 15 nonmagnetic compounds at room temperature, two of them silicides and none an aluminide, the main method's differed from the measured ones by a median 59%, with one sign wrong, and 5 of 14 elements' signs were wrong too. For equal times the compounds' differed by 57%, with no sign wrong. With the phonons' own scattering they differed by 39%, with no sign wrong, in the 14 that gave a value. Most of the measurements are of films or were read off figures, and three doubtful ones were left out. Other studies of three of our worst misses, which we looked for only afterwards, differ from those used by up to tenfold and lie nearer to ours, so these figures may overstate our errors up to twofold.", "series": ["Crystals in Pnma with 4 Rh, 4 Si and 4 X in the primitive cell: Hall coefficients", "Crystals in Pnma with 4 Sc, 4 Si and 4 X in the primitive cell: Hall coefficients"], "doubts": ["Some of these results are doubtful; see the notes after them."], "with_the_phonons'_scattering": "Its phonons weren't calculated, so its stability is unchecked too.", "Hall_coefficient_at_295_K_for_assumed_scattering_1e-10_m3_C": {"r²SCAN": {"equal_mean_free_paths": {"field along a": 2.46, "field along b": 1.64, "field along c": -6.12, "mean": -0.672}, "equal_relaxation_times": {"field along a": 2.25, "field along b": 1.63, "field along c": -3.25, "mean": 0.213}}, "PBEsol": {"equal_mean_free_paths": {"field along a": 2.37, "field along b": 1.49, "field along c": -5.27, "mean": -0.469}, "equal_relaxation_times": {"field along a": 1.61, "field along b": 0.959, "field along c": -3.28, "mean": -0.238}}, "LAK": {"equal_mean_free_paths": {"field along a": 2.27, "field along b": 1.38, "field along c": -6.23, "mean": -0.859}, "equal_relaxation_times": {"field along a": 2.06, "field along b": 1.49, "field along c": -3.29, "mean": 0.085}}, "HSE06": {"equal_mean_free_paths": {"field along a": 1.69, "field along b": -1.78, "field along c": -8.6, "mean": -2.89}, "equal_relaxation_times": {"field along a": 3.35, "field along b": 2.45, "field along c": -2.81, "mean": 0.998}}, "r²SCAN with spin–orbit coupling": {"equal_mean_free_paths": {"field along a": 2.53, "field along b": 1.89, "field along c": -6.32, "mean": -0.634}, "equal_relaxation_times": {"field along a": 2.34, "field along b": 1.67, "field along c": -3.21, "mean": 0.267}}}, "its_mean_for_equal_paths": {"sign": "All 5 methods with a value have it negative, though they share that assumption.", "range_across_methods_1e-10_m3_C": 2.42, "as_percent_of_their_mean_size": 220.0, "equal_times_give_the_opposite_sign_in": ["r²SCAN", "LAK", "HSE06", "r²SCAN with spin–orbit coupling"]}, "by_band_in_r²SCAN_for_equal_paths": {"about": "The bands near the Fermi level, upwards in energy, but for those with next to no part. Two that a screw axis sticks together on a face of the zone count as one.", "bands": [{"percent_of_the_conductivity": 45.4, "part_of_the_mean_Hall_coefficient_1e-10_m3_C": 4.23}, {"percent_of_the_conductivity": 54.6, "part_of_the_mean_Hall_coefficient_1e-10_m3_C": -4.9}]}, "magnetoresistance": {"about": "The rise of the resistivity in a field, in % and to no finer than 0.001, for equal paths. It depends only on the field times the path. A mean is over fields and currents along x, y and z. These values have no lab check.", "transverse_mean": {"r²SCAN": {"100 T nm": 0.47, "1000 T nm": 22.0}, "PBEsol": {"100 T nm": 0.51, "1000 T nm": 22.0}, "LAK": {"100 T nm": 0.5, "1000 T nm": 23.0}, "HSE06": {"100 T nm": 0.57, "1000 T nm": 31.0}, "r²SCAN with spin–orbit coupling": {"100 T nm": 0.77, "1000 T nm": 27.0}}, "longitudinal_mean": {"r²SCAN": {"100 T nm": 0.18, "1000 T nm": 7.7}, "PBEsol": {"100 T nm": 0.2, "1000 T nm": 8.2}, "LAK": {"100 T nm": 0.19, "1000 T nm": 7.6}, "HSE06": {"100 T nm": 0.18, "1000 T nm": 7.0}, "r²SCAN with spin–orbit coupling": {"100 T nm": 0.17, "1000 T nm": 6.2}}, "in_r²SCAN_at_100_T_nm": {"field along x": {"current along x": 0.28, "current along y": 0.43, "current along z": 0.66}, "field along y": {"current along x": 0.32, "current along y": 0.12, "current along z": 0.39}, "field along z": {"current along x": 0.74, "current along y": 0.28, "current along z": 0.14}}}, "Fermi_surface": {"r²SCAN": {"rho_lambda_1e-16_ohm_m2": {"along a": 35.3, "along b": 18.6, "along c": 27.7, "mean": 25.4}, "mean_speed_1e5_m_s": 3.69, "ballistic_conductance_1e15_S_m2": {"(001)": 0.255, "(100)": 0.227, "(010)": 0.352, "(110)": 0.326, "(101)": 0.267, "(011)": 0.344, "(111)": 0.321}}, "PBEsol": {"rho_lambda_1e-16_ohm_m2": {"along a": 32.7, "along b": 18.0, "along c": 27.2, "mean": 24.4}, "mean_speed_1e5_m_s": 3.46, "ballistic_conductance_1e15_S_m2": {"(001)": 0.262, "(100)": 0.244, "(010)": 0.363, "(110)": 0.339, "(101)": 0.278, "(011)": 0.356, "(111)": 0.334}}, "LAK": {"rho_lambda_1e-16_ohm_m2": {"along a": 36.0, "along b": 19.1, "along c": 27.4, "mean": 25.7}, "mean_speed_1e5_m_s": 3.74, "ballistic_conductance_1e15_S_m2": {"(001)": 0.254, "(100)": 0.223, "(010)": 0.345, "(110)": 0.319, "(101)": 0.265, "(011)": 0.338, "(111)": 0.316}}, "HSE06": {"rho_lambda_1e-16_ohm_m2": {"along a": 50.0, "along b": 24.3, "along c": 31.9, "mean": 32.4}, "mean_speed_1e5_m_s": 4.01, "ballistic_conductance_1e15_S_m2": {"(001)": 0.217, "(100)": 0.17, "(010)": 0.273, "(110)": 0.25, "(101)": 0.208, "(011)": 0.269, "(111)": 0.249}}, "r²SCAN with spin–orbit coupling": {"rho_lambda_1e-16_ohm_m2": {"along a": 35.4, "along b": 18.8, "along c": 28.0, "mean": 25.6}, "mean_speed_1e5_m_s": 3.67, "ballistic_conductance_1e15_S_m2": {"(001)": 0.252, "(100)": 0.224, "(010)": 0.349, "(110)": 0.324, "(101)": 0.265, "(011)": 0.34, "(111)": 0.319}}}, "at_0_K": {"Hall_coefficient_1e-10_m3_C": {"r²SCAN": {"equal_mean_free_paths": {"field along a": 2.43, "field along b": 1.81, "field along c": -6.32, "mean": -0.692}, "equal_relaxation_times": {"field along a": 2.25, "field along b": 1.71, "field along c": -3.31, "mean": 0.215}}}, "largest_change_of_a_component_with_finer_meshes_and_sheets_in_r²SCAN": {"equal_mean_free_paths": {"1e-10_m3_C": 0.005, "percent_of_the_largest_component": 0.1}, "equal_relaxation_times": {"1e-10_m3_C": 0.011, "percent_of_the_largest_component": 0.3}}}, "copper_calculated_likewise": {"Hall_coefficient_at_295_K_1e-10_m3_C": {"with_the_phonons'_scattering": {"r²SCAN": -0.399, "PBEsol": -0.389, "RPBE": -0.477}, "equal_mean_free_paths": {"r²SCAN": -0.357, "PBEsol": -0.358, "LAK": -0.35, "HSE06": -0.375}, "equal_relaxation_times": {"r²SCAN": -0.452, "PBEsol": -0.453, "LAK": -0.444, "HSE06": -0.472}}, "transverse_magnetoresistance_at_100_T_nm_percent": {"r²SCAN": 0.027, "PBEsol": 0.027, "LAK": 0.027, "HSE06": 0.028}}, "structure_in_r²SCAN": {"conventional_cell": {"lengths_A": [6.5157, 4.0612, 7.2133], "angles_deg": [90.0, 90.0, 90.0]}, "primitive_vectors_A": [[6.5157, 0.0, 0.0], [0.0, 4.0612, 0.0], [0.0, 0.0, 7.2133]], "fractional_sites": [["Sc", 0.0071, 0.25, 0.1905], ["Sc", 0.4929, 0.75, 0.6905], ["Sc", 0.9929, 0.75, 0.8095], ["Sc", 0.5071, 0.25, 0.3095], ["Rh", 0.1556, 0.25, 0.5635], ["Rh", 0.3444, 0.75, 0.0635], ["Rh", 0.8444, 0.75, 0.4365], ["Rh", 0.6556, 0.25, 0.9365], ["Si", 0.2872, 0.25, 0.8867], ["Si", 0.2128, 0.75, 0.3867], ["Si", 0.7128, 0.75, 0.1133], ["Si", 0.7872, 0.25, 0.6133]]}, "notes_on_the_results": {"doubts": ["The mean Hall coefficient's sign depends on the scattering: r²SCAN's for equal paths is the opposite of that for equal times, and so may be wrong.", "In r²SCAN its bands' parts of the mean Hall coefficient for equal paths nearly cancel, so unequal scattering could change even its sign."]}, "run_times": ["r²SCAN relaxation of the crystal, with a search for lower electronic states, in our DFT code (12 atoms): 237 s on 32 vCPUs (Intel Xeon).", "r²SCAN Fermi sheets at 295 K, with their orbits in a magnetic field, in our DFT code (12 atoms): 82 s on 16 vCPUs (AMD EPYC 9755).", "r²SCAN Fermi sheets at 0 K, with their orbits in a magnetic field, in our DFT code, 2 runs (12 atoms): 20 to 65 s each on 16 vCPUs (AMD EPYC, Intel Xeon).", "PBEsol Fermi sheets at 295 K, with their orbits in a magnetic field, in our DFT code (12 atoms): 47 s on 16 vCPUs (AMD EPYC).", "LAK Fermi sheets at 295 K, with their orbits in a magnetic field, in our DFT code (12 atoms): 122 s on 16 vCPUs (Intel Xeon).", "HSE06 Fermi sheets at 295 K, with their orbits in a magnetic field, in our DFT code (12 atoms): 74 s on 16 vCPUs (AMD EPYC).", "r²SCAN with spin–orbit coupling Fermi sheets at 295 K, with their orbits in a magnetic field, in our DFT code (12 atoms): 177 s on 16 vCPUs (Intel Xeon)."]}